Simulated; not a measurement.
{"formula": "Nb3Ni5Sb5", "space_group": "C2", "property": "spin–orbit splittings at the band edges", "method": {"name": "r²SCAN with spin–orbit coupling", "program": "dft", "known_error": "In our tests on 11 semiconductors with no atom heavier than tellurium, r²SCAN's split-off energies were typically 5% under the measured ones (in Carrier and Wei, arXiv:cond-mat/0403409), while its gaps are usually too narrow, and its spin splittings have had only one test against measurement (Sakano et al., arXiv:1205.3005)."}, "notes": ["The bands, and so the gap, were made self-consistent with spin–orbit coupling, with no atom moved.", "Coordinates of k are in the reciprocal axes of the conventional cell."], "caution": "The crystal's structure or ground state is in some doubt; see the notes after the results.", "structure": {"cell": {"a": 13.039, "b": 5.946, "c": 9.236, "beta": 134.72}, "sites": [["Nb", "2a", 0, 0, 0], ["Nb", "4c", 0.1007, 0.5076, 0.7979], ["Ni", "2b", 0, 0.2898, 0.5], ["Ni", "4c", 0.0833, 0.7581, 0.2804], ["Ni", "4c", 0.1939, 0.2419, 0.0853], ["Sb", "2a", 0, 0.4993, 0], ["Sb", "4c", 0.0975, 0.008, 0.7755], ["Sb", "4c", 0.2077, 0.5118, 0.5928]], "relaxed_in": "r²SCAN", "starting_structure": "a calculated one from the Open Quantum Materials Database"}, "values": {"r²SCAN_gap_without_the_coupling_eV": 0.54, "r²SCAN_gap_with_the_coupling_eV": 0.54, "valence_top_at": "near k = (0.42, 0.5, −0.46)", "conduction_bottom_at": "near k = (0.46, 0, 0.15)", "valence_spin_splitting_meV": 7, "valence_spin_splitting_coefficient_α_eV_Å": 0.14, "conduction_spin_splitting_meV": 13}, "ground_state": {"method": "r²SCAN", "program": "dft", "energy_above_hull_meV_per_atom": 0, "magnetic_order": "none"}, "notes_on_the_results": {"notes": ["Without the coupling, neither edge is a threefold level that lies clear of the other bands, so no split-off energy is given.", "Spins at the valence edge: the band's two branches lie 6.6 meV apart. The edge lies 0.040 Å⁻¹ from the zone-boundary point k = (0.5, 0.5, −0.5), where time reversal makes them meet, and under 1 meV higher than the band there. Near that point they part by 2αk, with a linear coefficient α of 0.14 eV Å roughly along [3 2 3], 0.05 roughly along [1 −3 1], and next to nothing at right angles to both. The edge's offset is partly in a direction with less splitting, and parts the levels only as 0.025 Å⁻¹ would at the largest α. The spins mix Rashba's pattern with Dresselhaus's. Their component along any one axis makes up at most 85% of their squared length, with each direction of k weighted by its splitting squared. The points that are equivalent to it, or nearly, have other axes, and over them all the share is 61%. Rashba's pattern makes up 29% of the spins' squared length, with the same weights.", "Spins at the conduction edge: the band's two branches lie 13 meV apart, with their spins along [3 0 2]. The edge is a valley away from the k-points at which time reversal makes them meet, so it has no linear coefficient. Of such points the band comes nearest to the edge at the zone-boundary point k = (0, 0, 0.5), 12 meV higher, near which its branches part by 2αk, with α of 0.14 eV Å along [0 1 0], 0.10 roughly along [1 0 1], and next to nothing at right angles to both.", "The remaining notes are on the crystal's structure and ground state.", "Without spin–orbit coupling, a narrow gap in r²SCAN of a compound of Sb, Te, Hg or Tl can be too wide as well as too narrow."]}, "run_times": {"this_property": ["r²SCAN+SOC single point with band energies (13 atoms, 60 k-points, with a search for the band edges over many further k-points): 80 s on 16 vCPUs (AMD EPYC)."]}}